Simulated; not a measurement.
{"formula": "AgTeO3", "space_group": "P2_1/m", "property": "Seebeck coefficient against doping and temperature", "of": {"carriers": "electrons"}, "method": {"name": "Boltzmann equation at a constant relaxation time, on HSE06's bands with spin–orbit coupling, as our own script fitted them to its levels and r²SCAN's", "program": "The DFT code and BoltzTraP2 26.3.1", "known_error": "In our only tests with gaps over 1 eV in r²SCAN, on three oxides and TiCoSb, whose gaps reach 2.2 eV, it fell short of all 14 measured coefficients, typically by a third."}, "notes": ["BoltzTraP2 interpolated the bands from 175 k-points that symmetry leaves distinct, and misses further points near the edges by about 2 meV.", "Each mass is that of one parabolic band with as many electrons and the same conductivity or Seebeck coefficient.", "The values without an axis are for grains of all orientations side by side. In so low a symmetry the axes are the conductivity's principal ones, which are found anew at each doping and temperature.", "While one sign of carrier conducts, the coefficient depends on how the relaxation time changes with energy, and not on its length. The second set of values has scattering in proportion to the density of states, which in doped crystals missed measurements by more, nearly always falling short, and sometimes had the wrong sign.", "The highest power factor is sought among the dopings of 10¹⁷ to 10²¹ per cm³ that give the coefficient the carriers' own sign, and leave the Fermi level within 0.5 eV of the gap.", "Doping only moves the Fermi level in the static crystal's bands, which is crude at 10²¹ per cm³. Phonon drag and polarons are left out, and whether the crystal can be so doped or so heated isn't calculated.", "The remaining notes are on the crystal's structure and ground state.", "r²SCAN puts Cu's and Ag's filled d levels too high, so such a compound's gap is typically 0.8 to 1.5 eV too narrow, and can close."], "values": {"net_doping_per_cm3": [1e+18, 1e+19, 1e+20, 1e+21], "seebeck_coefficient_microvolt_per_K": {"300 K": [-551, -353, -161, -38], "600 K": [-627, -429, -234, -71], "900 K": [-672, -474, -277, -97]}, "seebeck_coefficient_with_scattering_by_density_of_states_microvolt_per_K": {"300 K": [-525, -327, -139, -28], "600 K": [-599, -401, -207, -48], "900 K": [-641, -443, -247, -67]}, "seebeck_coefficient_by_axis_microvolt_per_K": {"best conducting": {"300 K": [-542, -344, -152, -31], "600 K": [-616, -417, -223, -59], "900 K": [-657, -459, -263, -82]}, "second": {"300 K": [-550, -353, -162, -52], "600 K": [-626, -428, -232, -92], "900 K": [-666, -468, -271, -126]}, "third": {"300 K": [-576, -378, -179, -33], "600 K": [-652, -454, -257, -61], "900 K": [-703, -504, -308, -80]}}, "conductivity_over_relaxation_time_1e18_per_ohm_m_s": {"300 K": [0.022, 0.22, 2.2, 25], "600 K": [0.023, 0.23, 2.3, 24], "900 K": [0.023, 0.23, 2.3, 23]}, "conductivity_over_relaxation_time_by_axis_1e18_per_ohm_m_s": {"best conducting": {"300 K": [0.032, 0.32, 3.2, 28], "600 K": [0.031, 0.31, 3.0, 27], "900 K": [0.029, 0.29, 2.9, 26]}, "second": {"300 K": [0.02, 0.21, 2.1, 23], "600 K": [0.021, 0.21, 2.2, 23], "900 K": [0.021, 0.21, 2.2, 24]}, "third": {"300 K": [0.012, 0.13, 1.4, 22], "600 K": [0.016, 0.16, 1.7, 22], "900 K": [0.018, 0.18, 1.9, 20]}}, "fermi_level_above_the_conduction_band_bottom_eV": {"300 K": [-0.1, -0.04, 0.03, 0.27], "600 K": [-0.26, -0.13, 0.0, 0.26], "900 K": [-0.42, -0.24, -0.05, 0.25]}, "conductivity_mass_in_electron_masses": {"300 K": [1.3, 1.3, 1.3, 1.1], "600 K": [1.2, 1.2, 1.2, 1.2], "900 K": [1.2, 1.2, 1.2, 1.2]}, "seebeck_mass_in_electron_masses": {"300 K": [1.6, 1.6, 1.5, 1.3], "600 K": [1.4, 1.4, 1.4, 1.2], "900 K": [1.3, 1.3, 1.3, 1.2]}, "highest_power_factor_over_relaxation_time_1e10_W_per_m_K2_s": {"300 K": 5.8, "600 K": 15, "900 K": 25}, "doping_at_that_power_factor_per_cm3": {"300 K": 1e+20, "600 K": 3e+20, "900 K": 5e+20}, "seebeck_coefficient_at_that_power_factor_microvolt_per_K": {"300 K": -143, "600 K": -139, "900 K": -153}, "gap_of_these_bands_eV": 2.67}, "structure": {"cell": {"a": 5.484, "b": 7.414, "c": 6.94, "beta": 101.42}, "sites": [["Ag", "2a", 0, 0, 0], ["Ag", "2e", 0.4301, 0.25, 0.1775], ["Te", "2c", 0, 0, 0.5], ["Te", "2e", 0.5171, 0.25, 0.6816], ["O", "2e", 0.6614, 0.25, 0.9448], ["O", "2e", 0.9021, 0.25, 0.4367], ["O", "4f", 0.2271, 0.0108, 0.3253], ["O", "4f", 0.2626, 0.0639, 0.7224]], "relaxed_in": "r²SCAN", "starting_structure": "a calculated one from the Materials Project"}, "ground_state": {"method": "r²SCAN", "program": "dft", "energy_above_hull_meV_per_atom": 0, "magnetic_order": "none"}, "notes_on_the_results": {"notes": ["The bands are r²SCAN's, corrected by a fit to HSE06's own levels at 51 k-points. Near the edges the fit misses a point that is left out of it by about 9 meV, on average.", "The bands have a gap of 2.67 eV, against a gap of 1.70 eV in r²SCAN with spin–orbit coupling.", "Within 0.3 eV of their bottom, the conduction bands have minima at Γ (one valley)."]}, "run_times": {"this_property": ["r²SCAN+SOC single point with band energies, 7 runs (20 atoms, 36 k-points): from 16 s (bands at 5 k-points) to 48 s (bands at 55 k-points) on 16 vCPUs (AMD EPYC), summing to 3.7 min.", "Gaussian-process model of a hybrid's correction to the bands, 4 runs: 2 s each on 4 vCPUs (AMD EPYC), summing to 8 s.", "HSE06+SOC single point with band energies, 7 runs (20 atoms, 20 k-points, bands at 6 k-points, light settings): 64 to 82 s each on 32 vCPUs (AMD EPYC), summing to 8.3 min.", "BoltzTraP2, band interpolation and Boltzmann transport (20 atoms, 10 bands, 175 irreducible k-points): 5 s on 4 vCPUs (AMD EPYC).", "BoltzTraP2, band interpolation and search for valleys (20 atoms, 10 bands, 175 irreducible k-points): 2 s on 4 vCPUs (AMD EPYC).", "Together these used 5.4 vCPU-hours."]}}